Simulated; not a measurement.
{"formula": "RhCu8", "space_group": "I4/mmm", "property": "orbital make-up of the electronic states", "method": {"name": "r²SCAN, with Löwdin's projections of the states", "program": "our DFT code", "known_error": "In our tests on 61 crystals, our DFT code and VASP agreed within 0.05 eV on a centre and 1 point on a share nine times in ten, but another choice of orbitals often changes a share by 10 to 60% of itself, and typically moves a centre by 0.1 eV, or by 0.3 for an early metal's d and 0.7 for a metal's p."}, "notes": ["Our DFT code projects the states on free atoms' orbitals, made orthogonal by Löwdin's method, and our own script averages over energy, so counts and shares are approximate.", "A shell's centre is the mean energy of the middle 80% of its filled states, over all its element's atoms, and its marks are the means around their 10% and 90% points. Its count includes its share of the bonds, so a formally empty shell has one too.", "Energies are from the Fermi level, and states are counted down to −12 eV. A shell may have gaps between its marks, so its centre is a mean and needn't be a level. Weight in a distant band can pull a mark far out, and the centre too.", "Densities of states are of both spins, and are converged to about 5%, except beside narrow peaks and in dips. Those at the Fermi level are averaged over about 0.1 eV, so beside a steep edge they take in its tail."], "caution": "Some of these results are doubtful; see the notes after them.", "structure": {"cell": {"a": 7.619, "c": 3.643}, "sites": [["Rh", "2a", 0, 0, 0], ["Cu", "8h", 0.3306, 0.3306, 0], ["Cu", "8i", 0.336, 0, 0]], "relaxed_in": "r²SCAN", "starting_structure": "a calculated one from the Alexandria database"}, "values": {"filled_shells": {"Rh 4d": {"electrons_per_atom": 8.7, "centre_eV": -2.15, "lower_mark_eV": -4.8, "upper_mark_eV": -0.5}, "Cu 3d": {"electrons_per_atom": 9.8, "centre_eV": -2.81, "lower_mark_eV": -4.4, "upper_mark_eV": -1.4}}, "states_at_the_fermi_level_per_eV_per_atom": 0.39, "mean_states_per_eV_per_atom_in_ranges_from_the_fermi_level": {"−1.5 to 0 eV": 0.95, "−0.3 to 0 eV": 0.5, "0 to 0.3 eV": 0.34, "0 to 1.5 eV": 0.26}, "shares_at_the_fermi_level_percent": {"Cu 3d": 32, "Rh 4d": 23, "the rest": 45}, "states_at_the_fermi_level_per_eV_per_atom_of_its_element": {"Rh 4d": 0.8, "Cu 3d": 0.14}}, "ground_state": {"method": "r²SCAN", "program": "our DFT code", "energy_above_hull_meV_per_atom": 7, "magnetic_order": "none"}, "notes_on_the_results": {"notes": ["Within 1.5 eV of the Fermi level the density of states, per eV and atom and averaged over about 0.1 eV, is highest (2.15) at the lower end of that range. Within 1.5 eV of the Fermi level it is lowest (0.18) at +0.80 eV.", "The rest of the states lies in shells that aren't named, such as most elements' outer s, or in no orbital, as between the atoms. At the Fermi level it is so large that the named shells are a poor description. Most metals' empty p shells aren't projected on, so their neighbours' counts and shares take in part of that weight."]}, "run_times": {"this_property": ["Our DFT code, r²SCAN single point with density of states (9 atoms, 11×11×11 k-mesh, 20×20×20 k-mesh for the density of states): 31 s on 16 vCPUs (AMD EPYC)."]}}